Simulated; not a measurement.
{"film": "amorphous In–Ga–Zn oxide (In:Ga:Zn = 2:2:1)", "defect": "one added H", "method": "Plane-wave PAW DFT in VASP 6.6.1, with the potentials In_d, Ga_d_GW, Zn, O and H, at 450 eV, in a periodic amorphous cell of about 72 metal atoms, made self-consistent at the one k-point (¼, ¼, ¼). Each run begins with a rough one in PBEsol, which in a charged cell gives a BRMIX warning, as it starts from neutral atoms. Every run is a single point at a structure that r²SCAN relaxed in our DFT code, in a cell that a learned potential had quenched. A defect's structure is a minimum from a search about one site. It needn't be the lowest there, nor its charge the stable one. The cell has one defect for about 100 O, and a uniform background cancels any charge. Its O are matched to the perfect film's by the least movement, which also names any vacant site, and a distance from the defect is from the nearest of that site and its H. r²SCAN and LAK are meta-GGAs, and HSE06 is a screened hybrid. A shift is a core electron's binding energy, as XPS sees it, less its element's mean in the perfect cell. An initial-state shift has no hole, and is that of the depth of r²SCAN's 1s level, for the metals too. A shift with the hole comes from the cost in total energy of taking an electron from one atom's O 1s, In 3d, Ga 2p or Zn 2p shell and out of the cell, while the valence electrons relax, without spin, and the atoms and the other core electrons are held. That cost less the 1s level's depth is set against its mean over eight O, or two atoms of that metal, drawn at random from the perfect cell, and the difference is added to the initial-state shift. A defect's cell is aligned with the perfect one on the levels of the half of the atoms that lie furthest from the defect. The atoms described are any hydroxyl's O, the nearest metal to any H on metal and, where electrons are trapped, the nearby metal or pair of metals whose spheres gain most s electrons in r²SCAN. Beside an H, those must also match the metals that hold the electrons in our DFT code. If that leaves no O or no metal, the most changed one is added, which is that within 4 Å whose 1s level the defect moves most, up or down. In, Ga and Zn count as bonded to O within 2.65, 2.35 and 2.5 Å, and to H within 2.45, 2.2 and 2.25, and H to O within 1.3.", "film's_making": "The film is modelled by 8 cubic, periodic and stoichiometric cells of 168 atoms, with no surface and no hydrogen of their own. A learned potential cooled each from a melt, at 10 K/ps from 1,900 to 700 K, at no pressure. r²SCAN relaxed the cells to zero pressure, though a cube keeps a shear stress of about 1 GPa, and aged them: it put a vacancy (neutral, and +2) or a proton at each O, or a hydride beside each metal atom, relaxed, undid that and relaxed again, and kept any form that was over 0.04 eV lower with no O–O or metal–metal bond. A wider search can still find lower ones. A sputtered or ALD film isn't made so, and its structure may differ.", "known_errors": "An initial-state shift can have the wrong sign beside a defect: in our first 450 or so defects, r²SCAN's hole added 0.4 to 1.0 eV at a hydroxyl, and took 0.3 to 1.0 eV from a metal with trapped electrons, 0.2 ± 0.1 from a hydride's metal and 0.1 ± 0.2 from an O beside a vacancy. Beside a charged defect that was alone, with no free carriers, the shifts would be roughly 0.2 eV higher for each positive charge and lower for each negative one, which can be 100% of them, and that isn't added. The few drawn atoms leave the zero of the shifts with a hole unsure by about 0.04 eV, or 8% of a shift of 0.5 eV. In five defects' cells, a cutoff of 600 eV or four k-points moved r²SCAN's shifts by at most 0.01 eV, or 2% of their mean size. Between gases, such shifts were within about 5% of those of PySCF with all electrons, though each metal had only two or three gases. No larger cell was tried, and no second code has repeated a film.", "lab_check": "Against hydroxyls' measured O 1s shifts in eight crystalline hydroxides and oxyhydroxides, r²SCAN's were 14% (0.16 eV) off on average, mostly too small, which passes our bar of 25%. LAK's and HSE06's were 12% off. In amorphous InGaZnO₄, ZnGa₂O₄ and ZnAl₂O₄, seven separations of O 1s from a metal's line, less the same in that metal's own oxide, were 92% (0.23 eV) off in r²SCAN, which misses that bar, though the sources themselves scatter by 0.1 to 0.3 eV. The shifts of metal–metal bonds in GaSe and InSe had the right sign and were 33% too small, but are too few for a test. No shift at a vacancy or a hydride was checked.", "series": "XPS shifts: added H atoms in amorphous In–Ga–Zn oxide (In:Ga:Zn = 2:2:1)", "cell": {"name": "cell 7, site 144", "atoms_with_no_defect": "In28 Ga28 Zn14 O98", "side_Å": 12.85, "film's_density_g/cm³": 5.88}, "charge": "−1", "hydrogen_is": "a hydroxyl", "atoms_within_4_Å_of_the_defect_or_described_below,_by_their_numbers_in_this_cell,_xyz_in_Å": "H 168: 0.00 0.00 0.00; O 144: 0.70 0.40 0.63; O 160: -1.07 -0.91 -0.49; In 22: -1.06 0.84 2.07; In 11: 2.24 -1.34 0.56; O 152: -2.15 1.62 0.08; Ga 55: -1.07 -2.49 0.55; In 18: -0.13 -1.72 -2.20; In 4: 2.08 2.02 0.04; O 74: 0.57 -2.51 1.50; O 110: 1.01 2.50 -1.57; In 5: -1.02 2.68 -1.38; O 123: 2.05 -1.87 -1.66; In 26: -2.94 0.08 -1.36; O 76: -1.74 1.16 -2.61; O 118: 3.35 0.31 -0.37; O 125: 0.59 0.61 3.38; O 136: 0.47 -0.41 -3.63; O 130: -0.75 -3.50 -0.98; Zn 68: 0.92 -1.47 3.35; O 132: 2.67 -0.88 2.58; In 19: -3.23 -0.65 2.92", "about_this_form": ["The perfect film here is a lower form of the cell, to which the search for this defect led, though the drawn atoms are the first form's.", "Its H is bonded as at charge +1, and metals nearby trap the two further electrons. Except in Ga-rich films with no In, such forms nearly always lie over their site's form at +1 in HSE06, even with the Fermi level at the conduction edge."], "atoms": [{"line": "O 1s of atom 144", "is": "a hydroxyl's O", "neighbours_(and_how_many_O_each_metal_has)": "In at 2.20 Å (5 O), In at 2.32 Å (4 O), In at 2.33 Å (6 O); H at 1.021 Å", "from_the_defect_Å": 1.02, "in_the_perfect_film": "In at 2.22 Å (5 O), In at 2.23 Å (6 O), In at 2.29 Å (5 O), In at 2.44 Å (6 O)", "moved_from_there_Å": 0.64, "initial-state_shift_in_r²SCAN_eV": 0.52, "of_which_the_change_from_the_perfect_film_eV": 0.08, "shift_with_the_hole_eV": {"r²SCAN": 0.76, "LAK": 0.86, "HSE06": 0.76}}, {"line": "In 3d of atom 19", "is": "a metal with a share of the trapped electrons", "neighbours": "O at 2.13, 2.22 and 2.32 Å; nearest metal In at 2.77 Å", "from_the_defect_Å": 4.4, "in_the_perfect_film": "O at 2.05, 2.05, 2.07 and 2.23 Å; nearest metal Ga at 3.18 Å", "moved_from_there_Å": 0.33, "s_electrons_gained_in_r²SCAN": 0.14, "initial-state_shift_in_r²SCAN_eV": 0.57, "of_which_the_change_from_the_perfect_film_eV": -0.1, "shift_with_the_hole_eV": {"r²SCAN": -0.02, "LAK": -0.01, "HSE06": -0.04}}, {"line": "In 3d of atom 22", "is": "a metal with a share of the trapped electrons", "neighbours": "O at 2.10, 2.12, 2.32 and 2.40 Å; nearest metal In at 2.77 Å", "from_the_defect_Å": 2.47, "in_the_perfect_film": "O at 2.09, 2.10, 2.11, 2.22 and 2.28 Å; nearest metal Zn at 2.97 Å", "moved_from_there_Å": 0.54, "s_electrons_gained_in_r²SCAN": 0.12, "initial-state_shift_in_r²SCAN_eV": 0.22, "of_which_the_change_from_the_perfect_film_eV": -0.04, "shift_with_the_hole_eV": {"r²SCAN": -0.34, "LAK": -0.35, "HSE06": -0.37}}], "other_atoms_within_4_Å": {"columns": "the atom (and its neighbours), its distance from the defect in Å, its initial-state shift in r²SCAN, and the change in that from the perfect film, in eV", "rows": ["O 160 (In2Ga) 1.49 0.03 -0.37", "In 11 (6 O) 2.67 0.25 0.18", "O 152 (In3Zn) 2.70 -0.03 -0.49", "Ga 55 (4 O) 2.77 0.10 0.28", "In 18 (5 O, was 6 O) 2.80 0.25 -0.32", "In 4 (5 O) 2.90 -0.13 -0.07", "O 74 (InGaZn2) 2.98 0.54 0.25", "O 110 (In2Zn) 3.12 0.01 -0.06", "In 5 (5 O) 3.19 -0.20 -0.41", "O 123 (In2GaZn) 3.23 1.10 0.28", "In 26 (6 O, was 5 O) 3.24 0.03 -0.44", "O 76 (In3, was In4) 3.34 -0.65 -0.85", "O 118 (In3Zn) 3.38 0.58 0.12", "O 125 (InGa2Zn) 3.49 -0.26 -0.18", "O 136 (In2Ga) 3.68 -0.64 0.05", "O 130 (InGa2Zn, was InGa2) 3.71 -0.04 -0.26", "Zn 68 (5 O) 3.77 -0.17 0.20", "O 132 (In2GaZn) 3.82 -0.14 0.04"]}, "initial-state_shifts_in_r²SCAN_of_the_cell's_97_O_other_than_a_hydroxyl's": {"mean_change_from_the_perfect_film_of_the_11_within_4_Å_eV": -0.13, "greatest_eV": {"here": 1.1, "at_the_same_sites_in_the_perfect_film": 1.12}, "number_over_+0.8_eV": {"here": 3, "at_the_same_sites_in_the_perfect_film": 3}}, "rough_addition_to_the_shifts_beside_the_defect_if_it_were_alone,_with_no_background_or_free_carriers,_as_a_point_charge_in_the_film's_calculated_static_permittivity_eV": -0.21, "mean_seconds_for_one_hole_on_16_vCPUs,_with_the_last_two_starting_from_r²SCAN's_orbitals": {"the start in PBEsol": 277, "r²SCAN": 555, "LAK": 634, "HSE06": 3675}, "run_times": ["r²SCAN ground state, with core levels and field gradients, in VASP, 2 runs (168 to 169 atoms): 706 to 1,008 s each on 16 vCPUs (Intel Xeon).", "single points with a core hole in r²SCAN, then LAK, then HSE06, in VASP, 3 runs (169 atoms): 4,774 to 5,759 s each on 16 vCPUs (AMD EPYC).", "LAK ground state, with core levels and field gradients, in VASP (169 atoms): 817 s on 16 vCPUs (AMD EPYC).", "HSE06 ground state, with core levels and field gradients, in VASP (169 atoms): 3,801 s on 16 vCPUs (AMD EPYC)."]}